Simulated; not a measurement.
{"formula": "CsRb2TiF7", "space_group": "P4/mbm", "property": "relaxed structure and formation energy", "method": {"name": "r²SCAN", "program": "dft", "known_error": "On oxides and halides in our tests, it missed measured formation enthalpies by 0.07 eV per atom and volumes by 1% on average. Its competing phases and elements may have used any of our builds. Put on one zero, their energies agreed within 0.13 meV per atom in nine of ten, but about one magnetic run in fifty ended in another state."}, "notes": ["A learned potential took the relaxation's first steps, and DFT finished it. No distortion of lower symmetry was looked for, except any that an order of spins or orbitals brings, so the crystal may be unstable against one.", "The hull is built from a list of measured and predicted phases of these elements, in the same method. Most of those were relaxed by a learned potential and then loosely by DFT, which in a few left the potential's cell as it was.", "In our tests the cohesive energies of 22 transition metals missed by 0.4 eV per atom on average, and a compound carries its elements' errors in proportion.", "A label such as F1 counts that element's sites, in the structure's order.", "The formation energy is relative to bcc Cs, bcc Rb, ω-Ti (lower in r²SCAN than its usual form) and F₂ molecules.", "Our list of phases has no other structure of this formula, so none was compared.", "The gap of a halide in r²SCAN is typically 25 to 35% too narrow, by our tests."], "structure": {"cell": {"a": 8.208, "c": 5.976}, "sites": [["Cs", "2a", 0, 0, 0], ["Rb", "4h", 0.1911, 0.6911, 0.5], ["Ti", "2d", 0, 0.5, 0], ["F", "2b", 0, 0, 0.5], ["F", "4g", 0.1608, 0.6608, 0], ["F", "8k", 0.388, 0.888, 0.2259]], "relaxed_in": "r²SCAN", "before_relaxation": {"source": "a guess, made by putting other elements into another crystal's structure, and relaxing or resizing it with learned potentials", "space_group": "P4/mbm", "cell": {"a": 8.206, "c": 5.945}, "sites": [["Cs", "2a", 0, 0, 0], ["Rb", "4h", 0.1909, 0.6909, 0.5], ["Ti", "2d", 0, 0.5, 0], ["F", "2b", 0, 0, 0.5], ["F", "4g", 0.1608, 0.6608, 0], ["F", "8k", 0.3879, 0.8879, 0.2269]]}}, "values": {"formation_energy_eV_per_atom": -3.424, "energy_above_hull_meV_per_atom": 0, "cohesive_energy_eV_per_atom": 4.61, "band_gap_eV": 3.45, "gap_is_direct": true, "least_direct_gap_eV": 3.45, "density_g_per_cm3": 4.0, "volume_Å3_per_atom": 18.3, "magnetic_order": "none", "dimensions_of_bonding": 3, "is_polar": false, "nearest_neighbours_Å": {"Ti–F": 1.87, "Rb–F": 2.81, "Cs–F": 2.99}, "neighbours": {"Cs": "6 F (2 at 2.99 and 4 at 3.08 Å) [CsF₆ octahedron; 8 more F at 3.58 Å]", "Rb": "10 F at 2.81 to 3.05 Å", "Ti": "6 F at 1.87 Å [TiF₆ octahedron]", "F1": "4 Rb at 2.98 Å and 2 Cs at 2.99 Å", "F2": "1 Ti at 1.87 Å, 2 Rb at 3.01 Å and 2 Cs at 3.08 Å", "F3": "1 Ti at 1.87 Å and 3 Rb (1 at 2.81 and 2 at 3.05 Å)"}, "shortest_distances_of_other_pairs_Å": {"Rb–Ti": 3.72}, "lowest_mixture_of_other_formulas": [{"formula": "Cs2TiF6", "space_group": "P-3m1", "share_of_atoms": 0.409, "formation_energy_eV_per_atom": -3.55}, {"formula": "Rb2TiF6", "space_group": "P-3m1", "share_of_atoms": 0.409, "formation_energy_eV_per_atom": -3.539, "structure_is_by_analogy": true}, {"formula": "RbF", "space_group": "Fm-3m", "share_of_atoms": 0.182, "formation_energy_eV_per_atom": -2.87, "structure_is_from": "the Materials Project"}], "energy_above_that_mixture_meV_per_atom": -2}, "notes_on_the_results": {"notes": ["The relaxed crystal is itself among the listed phases, one built by analogy with a form of CsRb₂SiF₇.", "No moments survive from a start with parallel spins.", "The band gap is direct, at Γ."]}, "run_times": {"relaxation_and_ground_state": ["The learned potential PET-MAD, first guess at the structure, which DFT may not use (22 atoms): 9 s on 4 vCPUs (Intel Xeon).", "r²SCAN single point (22 atoms, 24 k-points, spin-polarised): 30 s on 4 vCPUs (Intel Xeon).", "r²SCAN single point (22 atoms, 175 k-points): 8 s on 16 vCPUs (AMD EPYC).", "r²SCAN relaxation (22 atoms, 24 k-points, 4 steps): 33 s on 4 vCPUs (Intel Xeon).", "r²SCAN single point with band energies (22 atoms, 24 k-points, bands at 58 k-points): 7 s on 16 vCPUs (AMD EPYC).", "r²SCAN single point with band energies (22 atoms, 24 k-points, bands at 5 k-points): 24 s on 4 vCPUs (Intel Xeon).", "Together these used 10 vCPU-minutes."]}}